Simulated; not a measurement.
{"formula": "TiTaPt2", "space_group": "P4/mmm", "property": "electric field gradients and quadrupole couplings", "method": {"name": "r²SCAN", "program": "dft", "known_error": "These runs use the DFT code's usual PAW data, as the ground state did."}, "notes": ["The gradients are for atoms at rest. Vzz is the tensor's principal value of largest size. A coupling is the size of eQVzz/h, for the isotope's tabulated quadrupole moment Q (Stone, IAEA, INDC(NDS)-0833, 2021).", "Spin–orbit coupling is left out, which can move the gradients at and beside Ta and Pt. In our tests it moved some heavy elements' by next to nothing, and Bi's in Bi₂Se₃ by over half.", "We haven't compared a gradient at Pt with measurement, so the known error doesn't cover it.", "The gradients are those of the magnetic state, whose order, uneven filling of the orbitals or slight distortion can give a site a gradient or an asymmetry that the structure's symmetry forbids. Where it makes a site's atoms differ, the largest is given. An NQR line leaves out the hyperfine field of that order, which would split it."], "caution": "Some of these results are doubtful; see the notes after them.", "structure": {"cell": {"a": 3.951, "c": 4.016}, "sites": [["Ti", "1a", 0, 0, 0], ["Ta", "1c", 0.5, 0.5, 0], ["Pt", "2e", 0, 0.5, 0.5]], "relaxed_in": "r²SCAN", "starting_structure": "a calculated one from the Alexandria database"}, "values": {"sites": {"Ti": {"Vzz_1e21_V_per_m2": 1.41, "asymmetry": 0.04, "isotope": "49Ti", "quadrupole_coupling_size_MHz": 8.44, "highest_NQR_line_MHz": 1.81}, "Ta": {"Vzz_1e21_V_per_m2": -1.13, "asymmetry": 0.2, "isotope": "181Ta", "quadrupole_coupling_size_MHz": 86.5, "highest_NQR_line_MHz": 18.5}, "Pt": {"Vzz_1e21_V_per_m2": -12.2, "asymmetry": 0.13, "Vzz_axis": "along c"}}}, "ground_state": {"method": "r²SCAN", "program": "dft", "energy_above_hull_meV_per_atom": 48, "magnetic_order": "antiferromagnetic", "kind_of_order_is_decided_in_this_method": false}, "notes_on_the_results": {"notes": ["By Löwdin's projections in the DFT code, Pt's d orbitals hold 8.85 electrons, and dxy + dx²−y² − (dxz + dyz)/2 − dz² is +0.01, with z along the axis of Vzz. These counts move charge from anions to cations, so they compare only between sites with like neighbours, and to about 0.03 electron. A positive imbalance makes Vzz more positive, but uneven p orbitals, which aren't counted, often outweigh it.", "The gradient at Pt is what is left of large parts that cancel.", "At Ti and Ta, a coarser mesh of k-points may change the gradient by up to a quarter, or by 0.04 × 10²¹ V/m² where it is small.", "The remaining notes are on the crystal's structure and ground state.", "The magnetic order is undecided, since the lowest states are too close to rank with confidence. Only some starts reach its moments, and DFT often gives such a metal moments that the real one lacks, so this one's may not be real."]}, "run_times": {"this_property": ["r²SCAN single point with electric field gradients (8 atoms, 3,146 k-points, spin-polarised): 2.3 min on 16 vCPUs (Intel Xeon).", "r²SCAN single point with electric field gradients on a coarser k-mesh as a check (8 atoms, 1,408 k-points, spin-polarised): 71 s on 16 vCPUs (Intel Xeon).", "r²SCAN single point (8 atoms, 1,728 k-points, spin-polarised): 89 s on 16 vCPUs (Intel Xeon).", "Together these used 79 vCPU-minutes."]}}